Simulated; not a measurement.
{"formula": "MgZn3Se4", "space_group": "P-43m", "property": "surface energy and band edges", "of": {"face": "(3 3 1)", "terminations": ["4 Se, with MgZn3 at 0.33 Å beneath it as cut", "MgZn3, with 4 Se at 0.33 Å beneath it as cut"]}, "method": {"name": "r²SCAN on a slab", "program": "dft"}, "notes": ["The cut breaks 6.3 Zn–Se (2.46 Å) and 2.1 Mg–Se (2.55 Å) bonds per nm², for the two new faces together.", "The slab's two sides differ, so its energy and stress are their means, and any pair of numbers is in the order of the terminations.", "The slab is bare and stoichiometric. A learned potential (PET-OMat) chose its cut.", "The remaining notes are on the crystal's structure and ground state.", "The gap in r²SCAN is typically 20 to 30% too narrow, by our tests."], "caution": "Some of these results are doubtful; see the notes after them.", "structure": {"cell": {"a": 5.738}, "sites": [["Mg", "1a", 0, 0, 0], ["Zn", "3c", 0, 0.5, 0.5], ["Se", "4e", 0.2562, 0.2562, 0.2562]], "relaxed_in": "r²SCAN", "starting_structure": "an ordered model of a disordered alloy, made by putting other elements into a structure from the Materials Project or the Crystallography Open Database and relaxing it with the learned potential PET-OMat", "slab": {"atoms": 96, "thickness_A": 15.8, "surface_cell": {"a": 8.11, "b": 18.14, "gamma": 77.1}}}, "values": {"mean_surface_energy_J_per_m2": null, "ionisation_energy_eV": null, "electron_affinity_eV": null}, "ground_state": {"method": "r²SCAN", "program": "dft", "energy_above_hull_meV_per_atom": 14, "magnetic_order": "none"}, "notes_on_the_results": {"notes": ["As cut, the slab seems to have an electric field inside, from a polar cut or from charge that passes between its sides, and it wasn't relaxed. Another termination of this face needn't have one. Such a field tilts a slab's levels, and makes its energy depend on its thickness. So its figures are unreliable, and none is given as a value."], "on_the_method": {"known_error": "None applies, since it gives no value."}}, "run_times": {"this_property": ["The learned potential PET-OMat, first guess at the structure, which DFT may not use (8 atoms): 9 s on 4 vCPUs (AMD EPYC).", "The learned potential PET-OMat, screening and relaxations of candidate slabs, 4 runs (at most 128 atoms): from 31 s (1 face) to 2.2 min (9 faces) on 16 vCPUs, summing to 5.2 min.", "r²SCAN single point, 9 runs: from 27 s (40 atoms, 12 k-points, cell with vacuum) to 6.3 min (96 atoms, 21 k-points, cell with vacuum) on 16 vCPUs (AMD EPYC), summing to 24 min.", "r²SCAN single point, 10 runs: from 7 s (8 atoms, 72 k-points) to 82 s (8 atoms, 1,176 k-points) on 4 vCPUs (AMD EPYC), summing to 5.0 min.", "r²SCAN relaxation in a fixed cell, 4 runs (cell with vacuum): from 9 s (24 atoms, 9 k-points, 3 steps) to 21 s (40 atoms, 6 k-points, 4 steps) on 16 vCPUs (AMD EPYC), summing to 53 s.", "r²SCAN single point with band energies, 2 runs (cell with vacuum): 40 s (32 atoms, 16 k-points, bands at 20 k-points) and 61 s (40 atoms, 12 k-points, bands at 22 k-points) on 16 vCPUs (AMD EPYC).", "r²SCAN single point with band energies (8 atoms, 54 k-points, bands at 1 k-point): 6 s on 4 vCPUs (AMD EPYC).", "HSE06 single point (8 atoms, 54 k-points): 7 s on 16 vCPUs (AMD EPYC).", "HSE06 single point, 2 runs (24 atoms, cell with vacuum): 3.7 min (9 k-points) and 4.7 min (6 k-points) on 16 vCPUs (AMD EPYC).", "Together these used 11 vCPU-hours.", "These runs were for 5 cuts of its faces together."]}}